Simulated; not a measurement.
{"formula": "MnZrSe4", "space_group": "P2/m", "property": "magnetic ground state among collinear orders", "method": {"name": "r²SCAN+rVV10", "program": "dft", "known_error": "On metals of V to Ni other than oxides and halides in our tests, it told rightly whether a magnet has a net moment or is an antiferromagnet in 82 of 96, made strong magnets' net moments 14% too large on average, and gave moments to 13 of 22 that have no magnetic order. Its competing phases and elements may have used any of our builds. Put on one zero, their energies agreed within 0.13 meV per atom in nine of ten, but about one magnetic run in fifty ended in another state."}, "notes": ["The moments are spins alone, and a site's is that within a sphere whose radius is about 0.4 of its atom's shortest bond.", "A label such as Se1 counts that element's sites, in the structure's order.", "Plain r²SCAN's moments in the antiferromagnetic metals that we tested were about right where the measured ones are large, but 1 to 2 μB too high where those are about 2 μB or less. Plain r²SCAN also gives moments, small or large, to many metals that have no magnetic order."], "caution": "Some of these results are doubtful; see the notes after them.", "values": {"magnetic_order": "antiferromagnetic", "kind_of_order_is_decided_in_this_method": false, "net_moment_μB_per_formula_unit": 0.0, "site_moments_μB": {"Mn": [3.28, -3.28], "Se1": [0.05, -0.05], "Se2": [0.1, -0.1]}, "list_of_orders": [{"order": "parallel spins", "energy_meV_per_magnetic_atom": 0}, {"order": "the ground state's order (spins opposed in none of the Mn–Mn pairs at 3.69 Å, none at 6.03 Å and all at 6.29 Å)", "energy_meV_per_magnetic_atom": 1.4}, {"order": "spins opposed in none of the Mn–Mn pairs at 3.69 Å, all at 6.03 Å and all at 6.29 Å", "energy_meV_per_magnetic_atom": 5.6}, {"order": "spins opposed in none of the Mn–Mn pairs at 3.69 Å, all at 6.03 Å and half at 6.29 Å", "energy_meV_per_magnetic_atom": 10.0}, {"order": "spins opposed in all of the Mn–Mn pairs at 3.69 Å, all at 6.03 Å and none at 6.29 Å", "energy_meV_per_magnetic_atom": 35}]}, "structure": {"cell": {"a": 6.282, "b": 3.687, "c": 6.054, "beta": 90.74}, "sites": [["Mn", "1a", 0, 0, 0], ["Zr", "1e", 0.5, 0.5, 0], ["Se", "2m", 0.315, 0, 0.7414], ["Se", "2n", 0.1468, 0.5, 0.2411]], "relaxed_in": "r²SCAN+rVV10", "starting_structure": "a calculated one from the Alexandria database"}, "ground_state": {"method": "r²SCAN+rVV10", "program": "dft", "energy_above_hull_meV_per_atom": 79}, "notes_on_the_results": {"notes": ["By their coarse meshes of k-points, the list's energies can be several meV off.", "The magnetic order is undecided, since the lowest states are too close to rank with confidence. One of them has a net moment of 3.0 μB per formula unit, and the values are for another. Spins are parallel out to 6.05 Å, and opposed in all of the Mn–Mn pairs at 6.28 Å and in none at 7.09 Å. The spins form alternating (100) layers, 6.3 Å apart.", "This is the lowest state found from 14 collinear starts. The list's distances and energies, per Mn, are from rougher runs with fewer k-points, on the structure relaxed from parallel spins. With the two compared states relaxed and with the full k-points, this state lies 2.1 meV per Mn below parallel spins. The list leaves out further states, from +10.4 up.", "The ground state's bands, in r²SCAN+rVV10, touch or overlap only slightly, and that functional can close a real gap."]}}